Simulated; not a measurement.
{"formula": "BaAuIn2Al", "space_group": "I4mm", "property": "plasma frequency and Fermi velocity", "method": {"name": "r²SCAN", "program": "The DFT code and BoltzTraP2 26.3.1", "known_error": "In our tests on 28 metals, its plasma frequencies missed the measured ones by 13% in the median and were mostly too high, most of all in the magnets Fe and FeSn, at 1.7 and 2.6 times the measured."}, "notes": ["BoltzTraP2 interpolated the bands from 153 irreducible k-points. The sums over the Fermi surface are at 300 K, without spin–orbit coupling. The plasma frequency is Drude's, unscreened. All electrons are taken to have one mean free path λ, which isn't calculated. Correlations that make electrons heavier are left out."], "structure": {"cell": {"a": 4.713, "c": 11.73}, "sites": [["Ba", "2a", 0, 0, 0], ["Au", "2a", 0, 0, 0.392], ["In", "4b", 0, 0.5, 0.2512], ["Al", "2a", 0, 0, 0.6078]], "relaxed_in": "r²SCAN", "starting_structure": "a calculated one from the Open Quantum Materials Database"}, "values": {"plasma_frequency_eV": 5.16, "rms_fermi_velocity_1e5_m_per_s": 7.92, "resistivity_times_mean_free_path_1e-16_ohm_m2": 15.2, "lowest_plasma_frequency_eV": 4.75, "highest_plasma_frequency_eV": 5.35, "resistivity_times_mean_free_path_along_best_axis_1e-16_ohm_m2": 13.6, "resistivity_times_mean_free_path_along_worst_axis_1e-16_ohm_m2": 20.2}, "ground_state": {"method": "r²SCAN", "program": "dft", "energy_above_hull_meV_per_atom": 45, "magnetic_order": "none"}, "notes_on_the_results": {"notes": ["The plasma frequency is 5.35 eV in the ab plane and 4.75 along c, with a root mean square of 5.16. On their own k-mesh, these sums have 0.42 states per eV and atom at the Fermi level.", "The resistivity times λ is 13.6 × 10⁻¹⁶ Ω m² in the ab plane and 20.2 along c, with a harmonic mean of 15.2."]}, "run_times": {"this_property": ["r²SCAN single point with band energies, 3 runs (5 atoms, 400 k-points): from 14 s (bands at 65 k-points) to 31 s (bands at 320 k-points) on 4 vCPUs (AMD EPYC), summing to 63 s.", "BoltzTraP2, band interpolation and Boltzmann transport, 2 runs (5 atoms, 3 bands): 8 s (65 irreducible k-points) and 8 s (153 irreducible k-points) on 4 vCPUs (Intel Xeon).", "Together these used 5.3 vCPU-minutes."]}}